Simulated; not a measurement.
{"formula": "SrAg6Ga2", "space_group": "P4/mmm", "property": "plasma frequency and Fermi velocity", "method": {"name": "r²SCAN", "program": "The DFT code and BoltzTraP2 26.3.1", "known_error": "In our tests on 28 metals, its plasma frequencies missed the measured ones by 13% in the median and were mostly too high, most of all in the magnets Fe and FeSn, at 1.7 and 2.6 times the measured."}, "notes": ["BoltzTraP2 interpolated the bands from 726 irreducible k-points. The sums over the Fermi surface are at 300 K, without spin–orbit coupling. The plasma frequency is Drude's, unscreened. All electrons are taken to have one mean free path λ, which isn't calculated. Correlations that make electrons heavier are left out."], "structure": {"cell": {"a": 4.455, "c": 8.959}, "sites": [["Sr", "1a", 0, 0, 0], ["Ag", "1b", 0, 0, 0.5], ["Ag", "1d", 0.5, 0.5, 0.5], ["Ag", "4i", 0, 0.5, 0.2995], ["Ga", "2h", 0.5, 0.5, 0.1437]], "relaxed_in": "r²SCAN", "starting_structure": "a calculated one from the Alexandria database"}, "values": {"plasma_frequency_eV": 5.56, "rms_fermi_velocity_1e5_m_per_s": 7.9, "resistivity_times_mean_free_path_1e-16_ohm_m2": 13.2, "lowest_plasma_frequency_eV": 4.89, "highest_plasma_frequency_eV": 5.86, "resistivity_times_mean_free_path_along_best_axis_1e-16_ohm_m2": 11.6, "resistivity_times_mean_free_path_along_worst_axis_1e-16_ohm_m2": 18.2}, "ground_state": {"method": "r²SCAN", "program": "dft", "energy_above_hull_meV_per_atom": 29, "magnetic_order": "none"}, "notes_on_the_results": {"notes": ["The plasma frequency is 5.86 eV in the ab plane and 4.89 along c, with a root mean square of 5.56. On their own k-mesh, these sums have 0.37 states per eV and atom at the Fermi level.", "The resistivity times λ is 11.6 × 10⁻¹⁶ Ω m² in the ab plane and 18.2 along c, with a harmonic mean of 13.2."]}, "run_times": {"this_property": ["r²SCAN single point with band energies (9 atoms, 294 k-points, bands at 56 k-points): 22 s on 4 vCPUs (AMD EPYC).", "r²SCAN single point with band energies, 6 runs (9 atoms, 294 k-points): from 10 s (bands at 126 k-points) to 23 s (bands at 320 k-points) on 16 vCPUs (AMD EPYC), summing to 97 s.", "BoltzTraP2, band interpolation and Boltzmann transport, 4 runs (9 atoms, 8 bands): from 11 s (56 irreducible k-points) to 16 s (726 irreducible k-points) on 4 vCPUs (AMD EPYC), summing to 52 s.", "Together these used 31 vCPU-minutes."]}}